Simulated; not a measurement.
{"formula": "CeCuInS3", "space_group": "Cmcm", "property": "orbital make-up of the electronic states", "method": {"name": "r²SCAN, with Löwdin's projections of the states", "program": "our DFT code", "known_error": "In our tests on 61 crystals, our DFT code and VASP agreed within 0.05 eV on a centre and 1 point on a share nine times in ten, but another choice of orbitals often changes a share by 10 to 60% of itself, and typically moves a centre by 0.1 eV, or by 0.3 for an early metal's d and 0.7 for a metal's p."}, "notes": ["Our DFT code projects the states on free atoms' orbitals, made orthogonal by Löwdin's method, and our own script averages over energy, so counts and shares are approximate.", "A shell's centre is the mean energy of the middle 80% of its filled states, over all its element's atoms, and its marks are the means around their 10% and 90% points. Its count includes its share of the bonds, so a formally empty shell has one too.", "Energies are from the valence-band top, and states are counted down to −12 eV, or −17 for Ce 5d, In 5s, In 5p and S 3p. A shell may have gaps between its marks, so its centre is a mean and needn't be a level. Weight in a distant band can pull a mark far out, and the centre too.", "The shares of the highest filled and the lowest empty state are means over any states that are degenerate with them. Those within 0.3 eV can differ, since a flatter band nearby can outweigh that state.", "The rest of the states lies in shells that aren't named, such as most elements' outer s, or in no orbital, as between the atoms. Most metals' empty p shells aren't projected on, so their neighbours' counts and shares take in part of that weight.", "The d shell of Ce is wide enough to take in part of the neighbours' states, so its weight in the filled states can be too high.", "These states are calculated without spin–orbit coupling, which would split Ce 4f and In 5p.", "The remaining notes are on the crystal's structure and ground state.", "r²SCAN leaves the 4f electron of trivalent Ce at the Fermi level, which can make an insulator a metal. A partly filled 4f shell has several states in r²SCAN, and a calculation can end in one that is up to 0.1 eV per atom above the lowest.", "r²SCAN puts Cu's and Ag's filled d levels too high, so such a compound's gap is typically 0.6 to 1.1 eV too narrow, and can close."], "caution": "The crystal's structure or ground state is in some doubt; see the notes after the results.", "values": {"filled_shells": {"Ce 5d": {"electrons_per_atom": 2.2, "centre_eV": null, "lower_mark_eV": null, "upper_mark_eV": -1.2}, "Ce 4f": {"electrons_per_atom": 1.0, "centre_eV": -1.28, "lower_mark_eV": -3.1, "upper_mark_eV": -0.4}, "Cu 3d": {"electrons_per_atom": 9.6, "centre_eV": -2.31, "lower_mark_eV": -3.7, "upper_mark_eV": -0.9}, "In 5s": {"electrons_per_atom": 1.9, "centre_eV": -2.89, "lower_mark_eV": -5.3, "upper_mark_eV": -0.6}, "In 5p": {"electrons_per_atom": 0.9, "centre_eV": null, "lower_mark_eV": null, "upper_mark_eV": -1.5}, "S 3p": {"electrons_per_atom": 4.6, "centre_eV": -2.9, "lower_mark_eV": -4.7, "upper_mark_eV": -1.0}}, "shares_within_0.3_eV_of_the_valence_band_top_percent": {"S 3p": 38, "Ce 4f": 21, "Cu 3d": 19, "In 5s": 17, "Ce 5d": 2, "In 5p": 1, "the rest": 3}, "shares_within_0.3_eV_of_the_conduction_band_bottom_percent": {"Ce 4f": 96, "S 3p": 1, "Ce 5d": 1, "the rest": 1}, "shares_of_the_highest_filled_state_percent": {"Ce 4f": 34, "S 3p": 30, "In 5s": 19, "Cu 3d": 15, "the rest": 2}, "shares_of_the_lowest_empty_state_percent": {"Ce 4f": 97, "Cu 3d": 1, "In 5p": 1, "the rest": 1}}, "structure": {"cell": {"a": 3.985, "b": 13.763, "c": 10.438}, "sites": [["Ce", "4a", 0, 0, 0], ["Cu", "4c", 0, 0.4674, 0.25], ["In", "4c", 0, 0.7468, 0.25], ["S", "4c", 0, 0.063, 0.25], ["S", "8f", 0, 0.3742, 0.0681]], "relaxed_in": "r²SCAN", "starting_structure": "a calculated one from the Alexandria database"}, "ground_state": {"method": "r²SCAN", "program": "our DFT code", "energy_above_hull_meV_per_atom": 126, "magnetic_order": "none"}, "notes_on_the_results": {"notes": ["Part of Ce 5d lies far down, among the s bands, which pull its lower mark down to −12.6 eV, and can pull its centre too, which comes out at −4.22 eV, so neither is given as a value.", "Part of In 5p lies far down, among the s bands, which pull its lower mark down to −12.5 eV, and can pull its centre too, which comes out at −4.57 eV, so neither is given as a value.", "The remaining notes are on the crystal's structure and ground state.", "Its Ce comes out tetravalent, with no moment, which is doubtful in a compound without N, O, F or Cl: in our tests Ce was trivalent in all 30 such compounds that had a gap and a measured structure, though most of their formulas ask for that. So the real crystal, if it exists, may have moments on Ce, and then a narrower gap or none, whatever the method's usual error."]}, "run_times": {"this_property": ["Our DFT code, r²SCAN single point with density of states (12 atoms, 192 k-points, 1,350-point k-mesh for the density of states): 72 s on 16 vCPUs (Intel Xeon)."]}}